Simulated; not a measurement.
{"formula": "TiPt3", "space_group": "Pm-3m", "property": "lattice thermal conductivity", "of": {"temperature_K": 600}, "method": {"name": "the phonons' Boltzmann equation with three-phonon, four-phonon and isotope scattering but none by electrons, and wave-like tunnelling between branches, on forces from r²SCAN", "program": "The DFT code, phono3py 4.13 and FourPhonon 1.3, with our own scripts for the force constants", "known_error": "In our test on six metals, against the lattice's part in published calculations that have the electrons' scattering, three came within 15% and three were about 2 to 4 times too high, and four carbides and nitrides that we checked for their high values were 4 to 9 times too high."}, "notes": ["The conductivity is a mean over directions, for the perfect lattice as it is at 0 K, whether or not that survives to this temperature.", "The force constants were fitted to the forces in 72 randomly displaced supercells, without the long-range forces of Born charges, which need a gap.", "In r²SCAN the crystal has no gap, or one of under 0.1 eV. Heat that electrons carry, which is most of a good metal's, is left out, and so is their scattering of phonons. In our test, InAs, InSb and black phosphorus, whose calculated gaps are under 0.1 eV, came within 13% of their measured conductivities. Cu, TiC and θ-TaN came within 15% of the lattice's part in published calculations that have that scattering, but W was 4 times as high. Al was about 2 to 3.5 times as high as published even without it.", "The strongest bonds set the cubic forces' share, which says little of a loosely held atom.", "The carriers' medians are weighted by the heat that each mode carries, and that of the free path needn't be the product of the other two. These medians follow whichever modes still carry the heat, so more scattering can raise them.", "Branches are counted from the lowest at each wavevector.", "The phonons' mesh has 3,375 wavevectors, and a listed mode's share of the heat is that of all its equivalent wavevectors together. The modes nearest Γ also stand for the longer waves that the mesh misses, so their shares, and those of the lowest frequencies, depend on the mesh.", "Tunnelling between branches is in the conductivity, and is left out of the shares of the heat and of the medians. Tunnelling isn't calculated again for any figure in grains, with one isotope or without four-phonon scattering.", "The grains' walls are taken to scatter every phonon.", "The heat capacity and the diffusivity too are the vibrations' alone.", "The supercells' electrons are smeared by 0.2 eV, which weakens any anomaly that comes from the Fermi surface.", "Wavevectors q are in the reciprocal axes of the conventional cell.", "The values leave out spin–orbit coupling."], "values": {"conductivity_W_per_m_K": 2.9, "isotopically_pure_conductivity_W_per_m_K": 2.9, "conductivity_in_100_nm_grains_W_per_m_K": 2.5, "lattice_thermal_diffusivity_mm2_per_s": 1.1, "isochoric_heat_capacity_MJ_per_m3_K": 2.72, "heat_carriers": {"median_free_path_nm": 4.2, "median_speed_km_per_s": 2.0, "median_lifetime_ps": 2.6, "percent_of_heat_capacity_that_carries_half_the_heat": 4.6}, "frequency_below_which_heat_is_carried_cm-1": {"50%": 81, "90%": 196}, "percent_of_heat_by_frequency_cm-1": {"0 to 25": 7, "25 to 50": 22, "50 to 75": 15, "75 to 100": 18, "100 to 125": 11, "125 to 150": 10, "150 to 175": 3, "175 to 200": 5, "200 to 225": 6, "over 225": 3}, "percent_of_heat_by_branch": {"1": 16, "2": 17, "3": 28, "4": 5, "5": 5, "6": 8, "7 to 12": 22}, "modes_that_carry_the_most_heat": [{"branch": 3, "at": "q = (1/15, 0, 0)", "equivalent_wavevectors": 6, "frequency_cm-1": 26, "speed_km_per_s": 4.4, "lifetime_ps": 43, "percent_of_heat": 6.8}, {"branch": 3, "at": "q = (1/15, 1/15, 0)", "equivalent_wavevectors": 12, "frequency_cm-1": 38, "speed_km_per_s": 4.5, "lifetime_ps": 13, "percent_of_heat": 3.6}, {"branch": 1, "at": "q = (1/15, 1/15, 0)", "equivalent_wavevectors": 12, "frequency_cm-1": 17, "speed_km_per_s": 2.1, "lifetime_ps": 27, "percent_of_heat": 1.7}, {"branch": 3, "at": "q = (2/15, 1/15, 0)", "equivalent_wavevectors": 24, "frequency_cm-1": 58, "speed_km_per_s": 4.1, "lifetime_ps": 3.9, "percent_of_heat": 1.5}, {"branch": 1, "at": "q = (2/15, 1/15, 0)", "equivalent_wavevectors": 24, "frequency_cm-1": 30, "speed_km_per_s": 2.5, "lifetime_ps": 10, "percent_of_heat": 1.4}, {"branch": 3, "at": "q = (1/5, 2/15, 1/15)", "equivalent_wavevectors": 48, "frequency_cm-1": 91, "speed_km_per_s": 3.3, "lifetime_ps": 3.2, "percent_of_heat": 1.4}, {"branch": 2, "at": "q = (1/15, 1/15, 0)", "equivalent_wavevectors": 12, "frequency_cm-1": 23, "speed_km_per_s": 2.8, "lifetime_ps": 14, "percent_of_heat": 1.4}, {"branch": 1, "at": "q = (1/15, 0, 0)", "equivalent_wavevectors": 6, "frequency_cm-1": 16, "speed_km_per_s": 2.8, "lifetime_ps": 19, "percent_of_heat": 1.2}], "heat_capacity_weighted_anharmonic_linewidth_percent_of_frequency": 3.0, "cubic_forces_at_classical_thermal_displacements_percent_of_harmonic": 24, "four_phonon_percent_of_heat_carrying_phonons_scattering": 15, "tunnelling_percent_of_conductivity": 6}, "structure": {"cell": {"a": 3.921}, "sites": [["Ti", "1a", 0, 0, 0], ["Pt", "3c", 0, 0.5, 0.5]], "relaxed_in": "r²SCAN", "starting_structure": "a measured one from the Crystallography Open Database"}, "ground_state": {"method": "r²SCAN", "program": "dft", "energy_above_hull_meV_per_atom": 0, "magnetic_order": "none"}, "notes_on_the_results": {"notes": ["The conductivity would be 18% higher without four-phonon scattering, and 1% lower in the relaxation-time approximation.", "Our own correction for the longest sound waves, which phono3py's mesh samples poorly, gives 7% of the conductivity.", "A separate calculation of its harmonic spectrum, by frozen waves, found no imaginary mode at its own wavevectors."]}, "run_times": {"this_property": ["Drawing of randomly displaced supercells: 1 s on 4 vCPUs (Intel Xeon).", "r²SCAN single point, 70 runs: from 10 s (16 atoms, 84 k-points) to 1.7 min (32 atoms, 45 k-points) on 16 vCPUs, summing to 33 min.", "r²SCAN single point, 6 runs (16 atoms): from 26 s (4×4×4 k-mesh) to 29 s (75 k-points) on 4 vCPUs (AMD EPYC), summing to 2.8 min.", "phono3py and FourPhonon, phonon Boltzmann transport with three-phonon scattering and randomly sampled four-phonon processes, after a fit of force constants to given forces (4 atoms, 3,375 three-phonon q-points): 83 s on 16 vCPUs (AMD EPYC).", "Together these used 9.3 vCPU-hours."]}}